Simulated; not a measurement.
{"formula": "AgPdO2", "space_group": "P2/m", "property": "band gap", "method": {"name": "HSE06, without phonons or spin–orbit coupling, but for the values that name the coupling", "program": "dft", "known_error": "We have no test on such crystals, and in our tests on nine compounds of Pd, Pt or Ir without moments, none an oxide, fluoride or chloride, HSE06 missed the measured gap by 0.3 eV on average, either way."}, "notes": ["HSE06's band edges were sought on its k-mesh, at points where the ground state's bands lie at or near their edges, and where its own levels pointed to a narrower gap. So a place that symmetry doesn't fix is usually taken from those bands, and is only rough.", "Coordinates of k are in the reciprocal axes of the conventional cell."], "caution": "The crystal's structure or ground state is in some doubt; see the notes after the results.", "structure": {"cell": {"a": 6.205, "b": 3.021, "c": 6.338, "beta": 117.28}, "sites": [["Ag", "1a", 0, 0, 0], ["Ag", "1c", 0, 0, 0.5], ["Pd", "1d", 0.5, 0, 0], ["Pd", "1h", 0.5, 0.5, 0.5], ["O", "2m", 0.2626, 0, 0.3585], ["O", "2n", 0.4025, 0.5, 0.7635]], "relaxed_in": "r²SCAN", "starting_structure": "a calculated one from the Materials Project"}, "values": {"band_gap_eV": 1.23, "gap_type": "indirect", "valence_top_at": "Γ", "conduction_bottom_at": "near k = (0.46, 0.29, 0.05)", "least_direct_gap_eV": 1.8, "least_direct_gap_at": "near k = (0.35, 0.33, 0.19)", "band_gap_with_spin_orbit_eV": 1.24}, "ground_state": {"method": "r²SCAN", "program": "dft", "energy_above_hull_meV_per_atom": 0, "band_gap_eV": 0.25, "magnetic_order": "none"}, "notes_on_the_results": {"notes": ["The gap with spin–orbit coupling is HSE06's, plus the 0.01 eV that the coupling adds to the gap in r²SCAN on this structure.", "The remaining notes are on the crystal's structure and ground state.", "Learned potentials relaxed some other structures of this formula and put them higher, and DFT didn't calculate them, so one may still be lower."]}, "run_times": {"this_property": ["HSE06 single point with band energies (8 atoms, 150 k-points, bands at 8 k-points): 22 s on 16 vCPUs (AMD EPYC).", "r²SCAN+SOC single point with band energies (8 atoms, 144 k-points, with a search for the band edges over many further k-points): 13 s on 16 vCPUs (AMD EPYC).", "Together these used 9.3 vCPU-minutes.", "Of these, the runs added for a study of the band edges with spin–orbit coupling (methods run: r²SCAN+SOC) used 3.5 vCPU-minutes.", "A calculation may also rest on runs that weren't added for it."]}}